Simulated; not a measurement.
{"formula": "Ca4O(PO4)2", "space_group": "P2_1", "property": "dielectric response", "method": {"name": "r²SCAN perturbation theory, at 0 K", "program": "dft", "known_error": "In our tests against measurements, in r²SCAN, electronic permittivities of main-group and closed-shell compounds were typically 4% too high (65 crystals), and static ones under 20 were 4% off (85, mostly measured at room temperature)."}, "notes": ["The indices and the reflectance, at normal incidence, hold well below the gap and above the vibrations, and the polarisability is by Clausius and Mossotti's relation. A single permittivity is a mean over directions, and the single index and the reflectance follow from the mean electronic permittivity. The principal indices are listed lowest first, and the birefringence is their spread.", "Tensors have x along a and y in the plane of a and b, and a Born tensor is that of the atom at its site's listed position, with a row for each direction of the field. An element's sites are numbered in the structure's order.", "The listed frequencies are harmonic, at Γ and transverse, with each degenerate set given once. Stability away from Γ wasn't calculated.", "The static permittivity is for a cell that keeps its shape, so it leaves out any part from a piezoelectric strain.", "The remaining notes are on the crystal's structure and ground state.", "The gap in r²SCAN is typically 20 to 30% too narrow, by our tests."], "values": {"static_permittivity": 10.4, "electronic_permittivity": 2.82, "ionic_permittivity": 7.63, "refractive_index": 1.68, "principal_refractive_indices": [1.675, 1.677, 1.684], "birefringence": 0.009, "reflectance_below_the_gap": 0.064, "electronic_polarisability_Å3_per_formula_unit": 17.8, "static_permittivity_tensor": [[10.4, 0, -1.0], [0, 9.98, 0], [-1.0, 0, 10.9]], "electronic_permittivity_tensor": [[2.81, 0, 0.01], [0, 2.81, 0], [0.01, 0, 2.83]], "born_charges_e": [{"site": "Ca1", "mean": 2.38, "tensor": [[2.5, 0.24, 0.06], [0.28, 2.25, 0.21], [0.04, 0.13, 2.39]]}, {"site": "Ca2", "mean": 2.38, "tensor": [[2.52, -0.01, 0.04], [-0.16, 2.31, 0.03], [-0.06, 0.01, 2.3]]}, {"site": "Ca3", "mean": 2.41, "tensor": [[2.2, 0.02, 0.02], [-0.03, 2.78, -0.05], [0.03, -0.1, 2.24]]}, {"site": "Ca4", "mean": 2.36, "tensor": [[2.33, 0.23, -0.01], [0.15, 2.48, 0.17], [-0.08, 0.18, 2.28]]}, {"site": "Ca5", "mean": 2.47, "tensor": [[2.47, -0.03, -0.07], [0, 2.31, -0.16], [0.02, -0.11, 2.62]]}, {"site": "Ca6", "mean": 2.44, "tensor": [[2.31, -0.1, 0.02], [0, 2.54, 0.13], [0.06, 0.1, 2.47]]}, {"site": "Ca7", "mean": 2.35, "tensor": [[2.54, 0.01, 0.05], [-0.09, 2.14, 0.14], [0.08, 0.11, 2.38]]}, {"site": "Ca8", "mean": 2.41, "tensor": [[2.55, -0.03, -0.11], [-0.16, 2.32, 0.04], [-0.04, 0.02, 2.36]]}, {"site": "P1", "mean": 3.24, "tensor": [[3.07, -0.16, 0.05], [-0.15, 3.21, 0.14], [0.03, 0.08, 3.43]]}, {"site": "P2", "mean": 3.3, "tensor": [[3.24, 0.16, -0.01], [0.15, 3.22, 0.04], [0.01, -0.09, 3.43]]}, {"site": "P3", "mean": 3.22, "tensor": [[3.06, 0.09, 0.15], [0.04, 3.3, -0.07], [0.12, -0.01, 3.29]]}, {"site": "P4", "mean": 3.31, "tensor": [[3.43, 0.02, -0.1], [0.07, 3.12, -0.17], [-0.07, -0.11, 3.38]]}, {"site": "O1", "mean": -1.7, "tensor": [[-2.17, -0.15, -0.3], [-0.17, -1.44, -0.11], [-0.29, -0.05, -1.49]]}, {"site": "O2", "mean": -1.69, "tensor": [[-2.04, 0.34, -0.2], [0.34, -1.63, 0.21], [-0.17, 0.22, -1.39]]}, {"site": "O3", "mean": -1.75, "tensor": [[-2.0, -0.32, -0.47], [-0.34, -1.54, -0.38], [-0.42, -0.3, -1.71]]}, {"site": "O4", "mean": -1.73, "tensor": [[-2.3, -0.54, -0.02], [-0.56, -1.59, -0.01], [-0.03, -0.03, -1.3]]}, {"site": "O5", "mean": -1.76, "tensor": [[-1.59, 0.29, 0.21], [0.31, -2.2, -0.26], [0.21, -0.2, -1.5]]}, {"site": "O6", "mean": -1.78, "tensor": [[-1.42, -0.03, 0.18], [-0.01, -1.55, 0.24], [0.19, 0.27, -2.37]]}, {"site": "O7", "mean": -1.78, "tensor": [[-1.39, 0.07, 0.02], [0.08, -1.44, 0.27], [-0.02, 0.26, -2.51]]}, {"site": "O8", "mean": -2.23, "tensor": [[-2.11, 0.05, -0.13], [0.04, -2.28, -0.01], [-0.16, 0, -2.31]]}, {"site": "O9", "mean": -1.78, "tensor": [[-1.34, 0.03, -0.03], [0.04, -2.17, -0.41], [-0.03, -0.53, -1.83]]}, {"site": "O10", "mean": -2.14, "tensor": [[-2.07, 0.07, 0.01], [0.07, -2.18, 0.07], [0.04, 0.06, -2.18]]}, {"site": "O11", "mean": -1.76, "tensor": [[-1.45, -0.12, 0.05], [-0.11, -2.2, 0.02], [0.01, 0.03, -1.63]]}, {"site": "O12", "mean": -1.75, "tensor": [[-1.37, 0.12, -0.21], [0.16, -1.82, 0.47], [-0.23, 0.45, -2.05]]}, {"site": "O13", "mean": -1.74, "tensor": [[-1.35, 0.06, 0.1], [0.07, -1.95, -0.38], [0.11, -0.36, -1.92]]}, {"site": "O14", "mean": -1.74, "tensor": [[-1.31, -0.17, 0.18], [-0.2, -1.62, 0.51], [0.18, 0.43, -2.29]]}, {"site": "O15", "mean": -1.7, "tensor": [[-1.92, 0.38, 0.22], [0.4, -1.63, -0.29], [0.22, -0.26, -1.57]]}, {"site": "O16", "mean": -1.75, "tensor": [[-2.21, -0.25, 0.46], [-0.22, -1.36, 0.03], [0.43, 0.07, -1.68]]}, {"site": "O17", "mean": -1.71, "tensor": [[-2.22, -0.39, -0.04], [-0.4, -1.57, 0.1], [-0.06, 0.13, -1.35]]}, {"site": "O18", "mean": -1.76, "tensor": [[-1.95, 0.58, -0.12], [0.56, -1.83, 0.04], [-0.12, 0.01, -1.5]]}], "infrared_active_frequencies_cm-1": [60, 67, 74, 78, 80, 82, 86, 92, 93, 97, 101, 104, 105, 110, 114, 118, 121, 125, 126, 131, 134, 136, 139, 142, 146, 146, 149, 152, 155, 158, 161, 163, 165, 165, 167, 170, 171, 171, 175, 177, 180, 182, 186, 189, 192, 194, 195, 198, 199, 200, 202, 205, 205, 205, 206, 212, 212, 212, 216, 218, 223, 224, 226, 226, 228, 230, 234, 238, 241, 245, 245, 247, 253, 253, 256, 260, 262, 265, 266, 266, 267, 277, 278, 280, 282, 284, 286, 290, 300, 314, 325, 344, 348, 380, 385, 389, 389, 395, 400, 410, 411, 413, 418, 420, 423, 426, 433, 439, 443, 444, 448, 451, 456, 458, 465, 467, 473, 485, 489, 497, 503, 546, 548, 549, 550, 556, 557, 559, 562, 567, 572, 574, 574, 582, 585, 586, 589, 591, 593, 599, 601, 609, 612, 617, 619, 932, 933, 939, 939, 950, 950, 957, 958, 977, 986, 998, 1001, 1003, 1010, 1018, 1020, 1028, 1036, 1042, 1053, 1053, 1056, 1058, 1059, 1078, 1079, 1087, 1090, 1101, 1109, 1122, 1133], "permittivity_that_each_adds": [0.93, 0.16, 0.11, 0.02, 0.13, 0.0, 0.01, 0.0, 0.19, 0.01, 0.14, 0.07, 0.03, 0.06, 0.1, 0.08, 0.0, 0.06, 0.01, 0.05, 0.0, 0.13, 0.04, 0.23, 0.1, 0.11, 0.27, 0.01, 0.05, 0.07, 0.0, 0.0, 0.05, 0.09, 0.01, 0.03, 0.1, 0.06, 0.08, 0.07, 0.02, 0.08, 0.0, 0.01, 0.08, 0.12, 0.03, 0.04, 0.0, 0.01, 0.09, 0.12, 0.0, 0.03, 0.04, 0.05, 0.04, 0.04, 0.07, 0.03, 0.01, 0.02, 0.08, 0.0, 0.03, 0.03, 0.34, 0.02, 0.05, 0.1, 0.04, 0.06, 0.0, 0.02, 0.16, 0.13, 0.13, 0.01, 0.0, 0.0, 0.11, 0.0, 0.06, 0.0, 0.01, 0.04, 0.04, 0.02, 0.15, 0.06, 0.01, 0.0, 0.0, 0.05, 0.11, 0.09, 0.0, 0.07, 0.0, 0.01, 0.0, 0.01, 0.0, 0.03, 0.01, 0.02, 0.02, 0.04, 0.0, 0.0, 0.02, 0.02, 0.01, 0.01, 0.06, 0.01, 0.0, 0.0, 0.07, 0.07, 0.01, 0.0, 0.0, 0.04, 0.01, 0.01, 0.0, 0.01, 0.01, 0.0, 0.02, 0.0, 0.0, 0.0, 0.01, 0.0, 0.0, 0.0, 0.0, 0.0, 0.0, 0.0, 0.02, 0.0, 0.0, 0.0, 0.0, 0.0, 0.0, 0.0, 0.0, 0.0, 0.0, 0.05, 0.01, 0.01, 0.05, 0.01, 0.03, 0.02, 0.0, 0.01, 0.03, 0.01, 0.01, 0.01, 0.03, 0.0, 0.02, 0.0, 0.04, 0.0, 0.0, 0.01, 0.0, 0.0, 0.0], "other_optical_frequencies_cm-1": [], "highest_polar_longitudinal_frequency_cm-1": 1138}, "measured": ["Measured: refractive index 1.643 (monoclinic (hilgenstockite), at 589 nm, least principal value).", "Measured: refractive index 1.651 (at 589 nm, middle principal value).", "Measured: refractive index 1.647 (hilgenstockite, at 589 nm, greatest principal value)."], "structure": {"cell": {"a": 6.999, "b": 11.944, "c": 9.432, "beta": 90.85}, "sites": [["Ca", "2a", 0.0133, 0, 0.3628], ["Ca", "2a", 0.0324, 0.7748, 0.8935], ["Ca", "2a", 0.2301, 0.2348, 0.4683], ["Ca", "2a", 0.248, 0.5098, 0.0127], ["Ca", "2a", 0.2583, 0.0395, 0.7436], ["Ca", "2a", 0.2708, 0.7312, 0.2526], ["Ca", "2a", 0.4675, 0.2297, 0.1027], ["Ca", "2a", 0.4867, 0.9848, 0.4127], ["P", "2a", 0.2319, 0.3229, 0.7852], ["P", "2a", 0.239, 0.008, 0.0895], ["P", "2a", 0.2368, 0.4726, 0.3198], ["P", "2a", 0.2904, 0.7571, 0.6248], ["O", "2a", 0.0425, 0.2985, 0.7064], ["O", "2a", 0.0797, 0.5491, 0.2612], ["O", "2a", 0.0825, 0.958, 0.9929], ["O", "2a", 0.096, 0.6955, 0.6263], ["O", "2a", 0.1653, 0.1172, 0.1596], ["O", "2a", 0.2089, 0.4347, 0.4745], ["O", "2a", 0.2288, 0.2952, 0.9446], ["O", "2a", 0.2309, 0.0592, 0.5099], ["O", "2a", 0.2476, 0.3655, 0.227], ["O", "2a", 0.2645, 0.6932, 0.0156], ["O", "2a", 0.2705, 0.4509, 0.774], ["O", "2a", 0.2901, 0.9293, 0.2137], ["O", "2a", 0.2891, 0.8419, 0.75], ["O", "2a", 0.3276, 0.8143, 0.4835], ["O", "2a", 0.3851, 0.2528, 0.7113], ["O", "2a", 0.4137, 0.0373, -0.0014], ["O", "2a", 0.4218, 0.5406, 0.314], ["O", "2a", 0.4585, 0.6748, 0.6578]], "relaxed_in": "r²SCAN", "starting_structure": "a measured one from the Crystallography Open Database"}, "ground_state": {"method": "r²SCAN", "program": "dft", "energy_above_hull_meV_per_atom": 0, "magnetic_order": "none"}, "notes_on_the_results": {"notes": ["Of the 7.63 that the ions add to the mean permittivity, 0.93 comes from the vibration at 60 cm⁻¹ (kinetic energy 60% O and 36% Ca). The polar vibrations' mean frequency, weighted by what each adds and taken over inverse squares, is 120 cm⁻¹.", "The lowest optical vibration's kinetic energy is 60% O and 36% Ca, and the highest one's 57% O and 43% P."]}, "run_times": {"this_property": ["r²SCAN DFPT Γ-point phonons, permittivity and Born charges with their ground state (60 atoms, 12 k-points, further k-points of its own for the field's response): 6.9 min on 16 vCPUs (AMD EPYC)."]}}